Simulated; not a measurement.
{"formula": "BaCo2V2O8", "space_group": "R-3", "property": "altermagnetism and spin splitting", "method": {"name": "r²SCAN+U (U = 2.3 eV on Co and 1 eV on V)", "program": "dft", "known_error": "Its classing of a given order agreed with a second analysis for all 137 antiferromagnets in our tests, so it is as sure as the calculated order and structure."}, "notes": ["The remaining notes are on the crystal's structure and ground state.", "In our tests on oxides, the gap in r²SCAN with a U missed measured ones by 0.5 eV on average, and was about as often too wide as too narrow.", "r²SCAN+U can choose the wrong magnetic order, or give one to a crystal that really has none."], "caution": "The crystal's structure or ground state is in some doubt; see the notes after the results.", "structure": {"cell": {"a": 5.077, "c": 22.474}, "sites": [["Ba", "3a", 0, 0, 0], ["Co", "6c", 0, 0, 0.1714], ["V", "6c", 0, 0, 0.4238], ["O", "6c", 0, 0, 0.35], ["O", "18f", 0.014, 0.3323, 0.1135]], "relaxed_in": "r²SCAN+U (U = 2.3 eV on Co and 1 eV on V)", "starting_structure": "a calculated one from the Open Quantum Materials Database"}, "values": {"is_altermagnet": false, "largest_spin_moment_within_a_sphere_μB": 2.59}, "ground_state": {"method": "r²SCAN+U", "program": "dft", "energy_above_hull_meV_per_atom": 8, "magnetic_order": "antiferromagnetic"}, "notes_on_the_results": {"notes": ["In the calculated order, spins are opposed in all of the Co–Co pairs at 2.94 Å. The real crystal's pattern can be another.", "It isn't an altermagnet, since an inversion takes one spin's atoms to the other's, which makes the two spins' bands the same at every k-point. None of the orders that were searched is one.", "The remaining notes are on the crystal's structure and ground state.", "The crystal lies 8 meV per atom above another structure of this formula, a measured one (COD 1560796) in space group I4_1/acd."]}}